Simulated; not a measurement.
{"step": "CHCHCHCC* + O* → CCHCHCC* + OH*", "face": "Ir(100)", "about": "Part of a network of reactions for the thermal atomic layer deposition of Ir on itself. The slab was cut from the crystal at rev-vdW-DF2's lattice (a = 3.859 Å), and is 7.7 Å thick, with its lowest 60% of atoms held. In rev-vdW-DF2 its surface energy is 22% above that of the lowest face that was tried, (111). In rev-vdW-DF2's tests of this slab with Cl, CO and an adatom, a finer k-mesh than the energies' moved an energy of adsorption by up to 0.009 eV (0.5%), a wider cell (where the site was the same) by 0.02 eV (0.9%), and more held layers by 0.06 eV (3.3%), where the percentages are of those energies' mean size. This face is as it was cut. A real clean Ir(100) takes on a denser, nearly hexagonal top layer, which many adsorbates undo, and which wasn't calculated.", "method": "Plane-wave PAW DFT in our DFT code. rev-vdW-DF2 made the structures and vibrations, from starts that learned potentials proposed, and r²SCAN+rVV10, optB88-vdW and RPBE are single points on those structures. optB88-vdW is close kin to rev-vdW-DF2, so their agreement shows little, and RPBE has no dispersion, so it binds large fragments too weakly. A star marks what is adsorbed. Each fragment is alone in its cell on a clean face, where a film that grows is crowded and rough. Energies are electronic, with no zero-point energy unless they say so. The slab is Ir80, with its lowest 48 atoms held, in a cell of 1.19 nm² by 25 Å, with a dipole correction. Its k-mesh is 2×2 shifted for structures and 3×3 shifted for energies, which are extrapolated from a Gaussian smearing of 0.2 eV. Each energy had a search for lower electronic states. rev-vdW-DF2's also tested for a magnet, and the other methods have spin only where it found one. Wavenumbers are with the slab held still, so by the reduced mass the stretch of a bond to one of its atoms is too low, by up to about half where that atom is much the lighter. Reactants and products are each at their lowest found, and apart, from runs that aren't among those timed here. Atoms count as bonded within 1.22 times the sum of their covalent radii plus 0.1 Å, and hollows of different stacking aren't told apart.", "search": "The learned potential PET-MAD began 18 scans and 40 guesses with the bonds half made, and refined the lowest, which it also tried at 24 other places. Another learned potential climbed from 32 copies of the lowest tops. DFT tried 3 of the lowest paths, and a lower one may exist. Moves between sites and conformers are taken to be faster than the step. One calculator jumped between all these structures, which is the likely cause of any warning on its trajectory's energy.", "known_errors": ["Against 15 barriers of small molecules on Ru, Rh, Ir and NiAl, derived from measurements (three are those of functionals that match molecular beams, one of them RPBE), the mean absolute error was 0.41 eV (46% of the mean size) in rev-vdW-DF2, 0.50 (55%) in r²SCAN+rVV10, 0.35 (39%) in optB88-vdW and 0.16 (18%) in RPBE. On average rev-vdW-DF2 put the 7 from the gas 0.56 eV (77%) too low, the 5 splittings on the surface 0.29 eV (31%) too low and the 3 recombinations 0.28 eV (22%) too high. In rev-vdW-DF2, 29 differences between them of over 0.2 eV (0.87 on average) were 58% off, and 86% had the right sign. So rev-vdW-DF2 missed our pass mark (0.2 eV and 25%, with differences under 50% off and 85% right in sign). RPBE met it. Trends between faces are barely tested. No measured case had a halogen, a precursor or a large ligand, or was on Mo or a silicide.", "A random 162 steps were searched again on PET-MAD alone, about three times as hard and from another seed. In rev-vdW-DF2 its top was over 0.1 eV lower (about 14% of a typical barrier) in 24, and that much higher in 11. Only 10 of the lower ones were converged saddles that lead to the products, and those were at most 0.5 eV lower.", "As a test of the program alone, VASP made r²SCAN+rVV10 single points on the same structures for 1099 steps of smaller fragments without spin. Its barriers differed from our DFT code's by a mean 0.004 eV (0.6% of their mean size), and by at most 0.03."], "outcome": "The top is a saddle that was converged on DFT's forces, with a negative curvature along its mode. DFT relaxations from its two sides gave the structures before and after it. Those could stop at 0.05 eV/Å, so either may be a shelf and no true minimum.", "top_above_the_reactants_eV": {"rev-vdW-DF2": 0.51, "r²SCAN+rVV10": 0.53, "optB88-vdW": 0.58, "RPBE": 0.6, "range": "0.09 eV, 16% of their mean size (0.07 eV without RPBE)"}, "reaction_energy_eV": {"rev-vdW-DF2": 0.19, "r²SCAN+rVV10": 0.11, "optB88-vdW": 0.22, "RPBE": 0.2, "range": "0.11 eV, 61% of their mean size (0.11 eV without RPBE)", "signs": "agree"}, "rates": {"about": "By transition-state theory, at kT/h over the highest in free energy of the top and the two sides, with no tunnelling, diffusion or count of equivalent paths. Where two fragments meet, a constant is per site, and is to be multiplied by both coverages. The adsorbate's atoms vibrate harmonically on a rigid slab, with imaginary modes and those under 50 cm⁻¹ raised to that, which understates the entropy of what is loosely bound.", "°C": [200, 300, 400], "forward": {"rev-vdW-DF2_zero_point_change_to_the_top_eV": -0.14, "rev-vdW-DF2_prefactor_over_the_top_at_300_°C_per_s": "4.3e+12", "log10_rate_constant_per_s": {"rev-vdW-DF2": [8.6, 9.3, 9.9], "r²SCAN+rVV10": [8.4, 9.2, 9.7], "optB88-vdW": [7.9, 8.7, 9.4], "RPBE": [7.7, 8.6, 9.2], "range": [0.9, 0.7, 0.7], "range_without_RPBE": [0.7, 0.6, 0.5]}}, "backward": {"rev-vdW-DF2_zero_point_change_to_the_top_eV": -0.13, "rev-vdW-DF2_prefactor_over_the_top_at_300_°C_per_s": "2.9e+12", "log10_rate_constant_per_s": {"rev-vdW-DF2": [10.4, 10.8, 11.0], "r²SCAN+rVV10": [9.4, 9.9, 10.3], "optB88-vdW": [10.0, 10.5, 10.8], "RPBE": [9.6, 10.1, 10.4], "range": [1.0, 0.9, 0.7], "range_without_RPBE": [1.0, 0.9, 0.7]}}}, "in_rev-vdW-DF2": {"apart": {"CHCHCHCC*": "C to 2 Ir (×3); C to 1 Ir (×2)", "O*": "O to 2 Ir", "CCHCHCC*": "C to 2 Ir (×3); C to 1 Ir (×2)", "OH*": "O to 2 Ir"}, "along_the_path": {"before": {"eV_against_the_top_on_the_structures_mesh": -0.59, "parting_C7–H8_Å": 1.1, "forming_H8–O9_Å": 2.03, "bonded": "C to 2 Ir (×3); C to 1 Ir (×2); O to 2 Ir"}, "top": {"eV_against_the_top_on_the_structures_mesh": 0.0, "parting_C7–H8_Å": 1.39, "forming_H8–O9_Å": 1.21, "bonded": "C to 2 Ir (×3); C to 1 Ir (×2); O to 2 Ir"}, "after": {"eV_against_the_top_on_the_structures_mesh": -0.32, "parting_C7–H8_Å": 2.2, "forming_H8–O9_Å": 0.98, "bonded": "C to 2 Ir (×3); C to 1 Ir (×2); O to 2 Ir"}}, "at_the_top": {"bonds_to_the_slab_Å": {"C1–Ir(s)": [1.98, 2.0], "C2–Ir(s)": [2.03, 2.17], "C3–Ir(s)": [2.19], "C5–Ir(s)": [2.3], "C7–Ir(s)": [1.96, 2.11], "O9–Ir(s)": [2.03, 2.03]}, "own_bonds_Å": {"C1–C2": 1.43, "C2–C3": 1.44, "C3–H4": 1.09, "C3–C5": 1.47, "C5–H6": 1.1, "C5–C7": 1.42, "C7–H8": 1.39, "H8–O9": 1.21}, "bader_charge_e": -1.31, "bader_charges_e": {"C1": -0.29, "C2": -0.24, "C3": -0.05, "H4": 0.08, "C5": -0.05, "H6": 0.07, "C7": -0.41, "H8": 0.42, "O9": -0.84}, "work_function_eV": {"clean": 5.81, "with_it": 5.31}, "d_band_centre_of_the_bonded_atoms_when_clean_eV": -2.02, "largest_move_of_a_slab_atom_Å": 0.17, "wavenumbers_cm-1": "1342i 216 271 330 359 372 399 437 452 478 510 515 561 627 719 816 883 922 1057 1146 1214 1235 1262 1334 1382 3027 3045", "structure_Å": "C1 0.00 0.00 1.20; C2 0.06 1.40 1.50; C3 -0.91 2.24 2.14; H4 -1.59 1.77 2.86; C5 -0.87 3.71 2.16; H6 -1.52 4.16 2.92; C7 0.07 4.55 1.51; H8 0.05 5.91 1.77; O9 -0.01 7.09 1.50; Ir(s) -1.40 -0.91 0.10; Ir(s) 1.36 -0.92 0.09; Ir(s) -1.53 1.81 0.08; Ir(s) 1.43 1.81 0.06; Ir(s) -1.50 4.51 0.11; Ir(s) 1.41 4.49 0.08; Ir(s) -1.45 7.27 0.09; Ir(s) 1.42 7.27 0.08"}}, "notes_on_the_results": {"doubts": ["The minimum just before the top, with the reactants side by side, lies 0.10 eV below them apart, so the barrier from there is that much higher."]}, "run_times": ["a search for a fragment's poses with the learned potential PET-MAD (88 atoms): 901 s on 16 vCPUs (AMD EPYC).", "a search for a step's saddles with the learned potential PET-MAD (89 atoms): 1,221 s on 16 vCPUs (AMD EPYC).", "rev-vdW-DF2 search for a saddle and its ends in our DFT code, with the learned potential PET-MAD choosing the steps (89 atoms): 837 s on 16 vCPUs (AMD EPYC).", "rev-vdW-DF2 relaxation of a slab in our DFT code (80 atoms): 58 s on 16 vCPUs (Intel Xeon).", "rev-vdW-DF2 single point on a slab in our DFT code, with a search for lower electronic states, 3 runs (80 to 89 atoms): 29 to 1,600 s each on 16 vCPUs (AMD EPYC, Intel Xeon).", "r²SCAN+rVV10 single point on a slab in our DFT code, with a search for lower electronic states, 2 runs (80 to 89 atoms): 193 to 295 s each on 16 vCPUs (AMD EPYC, Intel Xeon).", "optB88-vdW single point on a slab in our DFT code, with a search for lower electronic states, 2 runs (80 to 89 atoms): 49 to 68 s each on 16 vCPUs (AMD EPYC).", "RPBE single point on a slab in our DFT code, with a search for lower electronic states, 2 runs (80 to 89 atoms): 56 to 60 s each on 16 vCPUs (AMD EPYC, Intel Xeon).", "searches for saddles and their ends with a learned potential, and not DFT (89 atoms): 5 s on one shared H100.", "rev-vdW-DF2 force constants of an adsorbate by finite differences in our DFT code, 2 runs (89 atoms): 722 to 802 s each on 16 vCPUs (Intel Xeon)."]}